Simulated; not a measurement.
{"formula": "BaZnSbF", "space_group": "P4/nmm", "property": "a calculation that gave no result", "of": {"calculation": "the study of a defect", "settings": {"put": "vacancy", "on": "F", "light": true}}, "method": {"name": "the study of a defect, for the crystal as relaxed in r²SCAN", "program": "dft"}, "caution": "The crystal's structure or ground state is in some doubt; see the notes after the results.", "structure": {"origin_choice": 2, "cell": {"a": 4.445, "c": 9.798}, "sites": [["Ba", "2c", 0.25, 0.25, 0.351], ["Zn", "2a", 0.75, 0.25, 0], ["Sb", "2c", 0.25, 0.25, 0.8349], ["F", "2b", 0.75, 0.25, 0.5]], "relaxed_in": "r²SCAN", "starting_structure": "a measured one from the Crystallography Open Database"}, "ground_state": {"method": "r²SCAN", "program": "dft", "energy_above_hull_meV_per_atom": 0, "magnetic_order": "none"}, "notes_on_the_results": {"notes": ["The permittivity, which a charged cell's correction needs, couldn't be calculated. The gap is narrow or closed in r²SCAN, and on a k-mesh that avoids the points of high symmetry neither that functional nor HSE06 gave a usable response to a field.", "The remaining notes are on the crystal's structure and ground state.", "The ground state's bands, in r²SCAN, touch or overlap only slightly, and that functional can close a real gap."]}, "run_times": {"this_calculation": ["r²SCAN single point (8 atoms, 75 k-points): 8 s on 4 vCPUs (AMD EPYC).", "HSE06 single point with band energies, 4 runs (8 atoms, 72 k-points): from 70 s (bands at 3 k-points) to 96 s (bands at 6 k-points) on 16 vCPUs (AMD EPYC), summing to 5.6 min.", "r²SCAN DFPT permittivity and Born charges with their ground state, stopped by an error (8 atoms, 75 k-points): 7 s on 16 vCPUs (AMD EPYC).", "HSE06 DFPT permittivity and Born charges with their ground state, with its SCF unconverged, 2 runs (8 atoms, 75 k-points): 36 to 72 s each on 32 vCPUs (AMD EPYC).", "Together these used 2.5 vCPU-hours."]}}